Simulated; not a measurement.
{"formula": "Ba2Pd4SbAs3", "space_group": "P-4m2", "property": "Mössbauer parameters", "of": {"nucleus": "121Sb"}, "method": {"name": "r²SCAN", "program": "dft", "known_error": "In our tests its isomer shifts missed 16 measured ones by 0.5 mm/s on average, and its quadrupole couplings missed 83 measured ones of various elements, three of them Sb's, by 10% in the median."}, "notes": ["The parameters are for atoms at rest. Velocities are for the γ ray of 37.13 keV. The coupling is eQVzz, for the ground level's tabulated quadrupole moment Q of −543 mb (Stone, IAEA, INDC(NDS)-0833, 2021).", "The isomer shift is against InSb, from the density at the nucleus by a straight line that is fitted to the measured shifts of 16 sites. In our tests that line put InSb itself at +0.47 mm/s, and not at zero. How well it ranks similar crystals hasn't been tested.", "Spin–orbit coupling is left out, which can move the gradients at and beside Sb. In our tests it moved some heavy elements' by next to nothing, and Bi's in Bi₂Se₃ by over half."], "values": {"sites": {"Sb": {"isomer_shift_mm_per_s": -0.57, "quadrupole_coupling_mm_per_s": 10.65, "Vzz_1e21_V_per_m2": -24.3, "asymmetry": 0, "Vzz_axis": "along c"}}}, "structure": {"cell": {"a": 4.585, "c": 10.451}, "sites": [["Ba", "2g", 0, 0.5, 0.2411], ["Pd", "1a", 0, 0, 0], ["Pd", "1b", 0.5, 0.5, 0], ["Pd", "2g", 0, 0.5, 0.6294], ["Sb", "1c", 0.5, 0.5, 0.5], ["As", "1d", 0, 0, 0.5], ["As", "2g", 0, 0.5, 0.8793]], "relaxed_in": "r²SCAN", "starting_structure": "a calculated one from the Alexandria database"}, "ground_state": {"method": "r²SCAN", "program": "dft", "energy_above_hull_meV_per_atom": 40, "magnetic_order": "none"}, "notes_on_the_results": {"notes": ["By Löwdin's projections, Sb's valence shell holds 1.59 s and 3.29 p electrons, of which the p orbital along the axis of Vzz holds 1.25 electrons, and the two across it 1.02 each on average. These counts move charge from anions to cations, so they compare only between sites with like neighbours, and to about 0.03 electron. In our tests such counts followed large changes of a gradient, but not always those of about 10%. In a few test crystals an s electron was worth about −19 mm/s of shift, and a p electron +1."]}, "run_times": {"this_property": ["r²SCAN single point with electric field gradients (10 atoms, 1,800 k-points): 21 s on 16 vCPUs (AMD EPYC).", "r²SCAN single point with electric field gradients (10 atoms, 800 k-points): 98 s on 4 vCPUs (Intel Xeon).", "r²SCAN single point (10 atoms, 384 k-points): 1.8 min on 4 vCPUs (Intel Xeon).", "Together these used 19 vCPU-minutes."]}}